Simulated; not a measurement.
{"formula": "ZnSe", "space_group": "F-43m", "property": "a dopant's or impurity's charge states, levels and formation energy", "of": {"defect": "Zr on Zn's site"}, "series": ["Guests on Zn's site in ZnSe (F-43m)", "Zr on Zn's site in different crystals"], "results": {"r²SCAN": {"method": {"name": "r²SCAN supercell at one k-point, searched from several starting structures in PBEsol, corrected for its size, and set against HSE06's band edges, with the energies of the states that are stable or nearly so from a larger supercell of 128 atoms", "program": "VASP 6.6.1 for the supercells and the alignment of the band edges, and our DFT code for the host's permittivities, gap in HSE06 and competing phases, with our own scripts for the search, the relaxations and the size correction", "known_error": "As it's run here, against 33 measured levels of 4d and 5d metals on a site (21 in Si or Ge), this method was 0.18 eV off on average, or 14% of the gap (35% at worst), and mostly too high, where guessing mid-gap is 26% off. Any that it didn't find in the gap (5) count as at its edge. That passed our mark. The tests of the method as it's run here weren't blind: the calculation, and our rules for which values count, were refined after results on those cases had been seen, though nothing was fitted to them. Formation energies were checked only for 8 interstitial 3d metals in Si, and were 0.43 eV (16%) from measured ones on average, and mostly too low.", "formation_energies": "They are VASP's, all lowered by 0.01 eV, which is our DFT code's difference from it on single points at a charge of +2, each with its own elements. That is because VASP's PAW files here are lighter."}, "values": {"host_band_gap_in_HSE06_eV": 2.42, "stable_charges": [2, 1, 0], "further_charges_may_be_stable": true, "transition_levels": [{"charges": "+2/+1", "above_valence_band_eV": 1.35, "below_conduction_band_eV": 1.07}, {"charges": "+1/0", "above_valence_band_eV": 2.16, "below_conduction_band_eV": 0.26}], "formation_energy_with_fermi_level_at_valence_band_top_eV": {"+2": -0.99, "+1": 0.36, "0": 2.52}, "formation_energy_with_fermi_level_in_mid_gap_eV": 1.43, "growth_for_these_energies": {"favours_the_defect": "most", "chemical_potentials_from_elements_at_0_K_eV": {"Zr": -1.49, "Zn": -0.04}, "in_equilibrium_with": ["solid Zr₅Zn₃₉ from the Materials Project", "solid Zr₂Se₃ (structure by analogy)"]}, "unpaired_electrons": {"+2": 0, "+1": 1, "0": 2}}, "bader_charges": {"method": "Bader's partition of r²SCAN's density in our DFT code, on VASP's structures and spins, in units of e. They are usually much smaller than formal charges.", "by_the_cell's_charge": {"+2": {"guest": 2.01, "atom_that_it_replaces": 0.84, "nearest_neighbours": [{"element": "Se", "count": 4, "mean_charge": -0.92, "in_the_perfect_crystal": -0.84}]}, "+1": {"guest": 1.74, "atom_that_it_replaces": 0.84, "nearest_neighbours": [{"element": "Se", "count": 4, "mean_charge": -0.95, "in_the_perfect_crystal": -0.84}]}, "0": {"guest": 1.42, "atom_that_it_replaces": 0.84, "nearest_neighbours": [{"element": "Se", "count": 4, "mean_charge": -0.96, "in_the_perfect_crystal": -0.84}]}}}, "second_code": {"method": "Our DFT code repeated the stable states in r²SCAN as single points on VASP's structures and spins, with its own PAW files and its own energies of the elements. It then searched each for a lower electronic state, with the spin free and the atoms held. The structures, the band edges, any change in a larger supercell and any hydrogen-like estimate are taken from the first calculation, so those aren't checked.", "levels_above_valence_band": {"(+2/+1)": {"VASP_eV": 1.35, "dft_eV": 1.37, "difference_as_percent_of_the_gap": 0.6}, "(+1/0)": {"VASP_eV": 2.16, "dft_eV": 2.17, "difference_as_percent_of_the_gap": 0.1}}, "formation_energy_from_the_elements_in_mid_gap": {"VASP_eV": -0.02, "dft_eV": -0.02}, "search_by_charge": {"+2": "It found no state more than 0.05 eV lower.", "+1": "It found no state more than 0.05 eV lower.", "0": "It found no state more than 0.05 eV lower."}}, "g0w0": {"method": "Our DFT code ran G₀W₀ from r²SCAN, without spin–orbit coupling, on the host's own cell, with a k-mesh of 4×4×4, and on the defect's closed shells, with the supercell's 54 sites and one k-point. A closed shell's quasiparticle gives the level with the atoms held, and our own code corrects that for the cell's size, taking its charge as a point. VASP's energy of the relaxation that follows is added where an electron leaves, and subtracted where one arrives. A level that takes several electrons at once is the mean of its steps. These levels weren't converged in the cell's size or checked against measurements, and a d or f level can depend strongly on the functional from which G₀W₀ starts.", "host's_gap_eV": 2.77, "levels": {"(+2/+1)": {"r²SCAN's_level_as_percent_of_HSE06's_gap": 56, "G₀W₀'s_level_above_its_valence_band_eV": 1.64, "as_percent_of_its_gap": 59, "steps": [{"from_charge": 2, "to_charge": 1, "G₀W₀'s_level_with_the_atoms_held_eV": 1.91, "r²SCAN's_relaxation_energy_eV": 0.26, "change_in_a_larger_supercell_eV": -0.01}]}}}}, "HSE06": {"method": {"name": "HSE06 supercell at one k-point, with the atoms relaxed from where r²SCAN left them after a search in PBEsol, and corrected for its size, with r²SCAN's changes of energy in a larger supercell of 128 atoms", "program": "Our DFT code, after the semilocal runs in VASP 6.6.1, with our own scripts for the search, the relaxations and the size correction", "known_error": "As it's run here, against 33 measured levels of 4d and 5d metals on a site (21 in Si or Ge), this method was 0.12 eV off on average, or 10% of the gap (32% at worst), and mostly too high, where guessing mid-gap is 26% off. Any that it didn't find in the gap (6) count as at its edge. That passed our mark. The tests of the method as it's run here weren't blind: the calculation, and our rules for which values count, were refined after results on those cases had been seen, though nothing was fitted to them."}, "values": {"host_band_gap_eV": 2.42, "stable_charges": [2, 1, 0], "further_charges_may_be_stable": true, "transition_levels": [{"charges": "+2/+1", "above_valence_band_eV": 1.3, "below_conduction_band_eV": 1.12}, {"charges": "+1/0", "above_valence_band_eV": 2.22, "below_conduction_band_eV": 0.2}], "capture_of_a_carrier": {"charge_before": 1, "captures": "hole", "zero_phonon_line_eV": 1.3, "relaxation_energy_eV": 0.34, "mean_phonon_energy_meV": 25, "huang_rhys_factor": 13.4, "classical_barrier_to_nonradiative_capture_eV": 0.7, "emission_peak_if_radiative_eV": 0.97, "emission_width_at_300_K_eV": 0.32}}}, "DD-RSH-CAM": {"method": {"name": "DD-RSH-CAM supercell at one k-point, with the atoms relaxed from where r²SCAN left them after a search in PBEsol, and corrected for its size, with r²SCAN's changes of energy in a larger supercell of 128 atoms", "program": "Our DFT code, after the semilocal runs in VASP 6.6.1, with our own scripts for the search, the relaxations and the size correction", "known_error": "As it's run here, against 31 measured levels of 4d and 5d metals on a site (21 in Si or Ge), this method was 0.17 eV off on average, or 13% of the gap (32% at worst), and mostly too high, where guessing mid-gap is 25% off. Any that it didn't find in the gap (6) count as at its edge. That passed our mark. It gave no value for 2 more. The tests of the method as it's run here weren't blind: the calculation, and our rules for which values count, were refined after results on those cases had been seen, though nothing was fitted to them."}, "values": {"host_band_gap_eV": 3.08, "stable_charges": [2, 1, 0], "further_charges_may_be_stable": true, "transition_levels": [{"charges": "+2/+1", "above_valence_band_eV": 1.59, "below_conduction_band_eV": 1.49}, {"charges": "+1/0", "above_valence_band_eV": 2.54, "below_conduction_band_eV": 0.54}], "capture_of_a_carrier": {"charge_before": 1, "captures": "hole", "zero_phonon_line_eV": 1.59, "relaxation_energy_eV": 0.35, "mean_phonon_energy_meV": 26, "huang_rhys_factor": 13.3, "classical_barrier_to_nonradiative_capture_eV": 1.13, "emission_peak_if_radiative_eV": 1.25, "emission_width_at_300_K_eV": 0.33}}}}, "formation_energy_from_the_elements_in_mid_gap": {"about": "The guest comes from its element at 0 K, and any atom that it replaces returns to its own, so no compound limits their chemical potentials. The Fermi level is in the middle of HSE06's gap, and each method has its own lowest charge there. The elements have r²SCAN's structures and magnetic orders in each method, but for weak moments and moves worth under 0.05 eV, and any change that r²SCAN found in a larger supercell is added in each. Unless it's noted otherwise, the r²SCAN and rev-vdW-DF2 values are VASP's, shifted by our DFT code's difference from it on single points in r²SCAN. The HSE06 value comes from the same code and supercells as its levels, with no dispersion forces. The rev-vdW-DF2 value comes from single points in VASP on r²SCAN's structures and spins, at each charge within 0.5 eV of the lowest in r²SCAN. HSE06's and rev-vdW-DF2's formation energies haven't been checked against measurements. HSE06's value rests on elemental Zr, and a hybrid is poorly suited to a metal with partly filled d bands.", "r²SCAN": {"program": "VASP, shifted towards our DFT code", "charge": 2, "energy_eV": -0.02}, "HSE06": {"program": "our DFT code", "charge": 2, "energy_eV": 0.14, "by_charge_with_fermi_level_at_valence_band_top_eV": {"+2": -2.28, "+1": -0.97, "0": 1.25}}, "rev-vdW-DF2": {"program": "VASP, shifted towards our DFT code", "charge": 2, "energy_eV": 0.16}, "agreement": {"on_the_sign": "too near zero to tell", "spread_eV": 0.18, "spread_as_percent_of_the_mean_size": 169}}, "explaining_quantities": {"about": "These are for the first supercell, and the charges that came out stable, except those whose energy is only an estimate. Each functional relaxes from the last one's structure, and stops once it's predicted to gain under 8 meV more (16 in r²SCAN, after its first step), so distances may be a few hundredths of an Å off its own minimum, or still the last one's. One k-point can split bonds that should be equal, by as much as 6% for a soft centre in a narrow gap, and so a splitting of that size doesn't show a real distortion. A guest's move off its site may be false too. Orbitals are Kohn–Sham ones at the supercell's one k-point, which misses the band edges, and count from that functional's own valence-band top with no correction for the cell's charge, so they aren't transition levels. The nearest atoms needn't all be bonded.", "host_band_edges_on_r²SCAN's_structure_with_the_mean_potentials_aligned": {"r²SCAN": {"valence_band_top_eV": 0.0, "conduction_band_bottom_eV": 1.86}, "HSE06": {"valence_band_top_eV": -0.34, "conduction_band_bottom_eV": 2.08}}, "host_static_permittivity_in_r²SCAN_principal_values": [9.5, 9.5, 9.5], "r²SCAN": {"moments_and_shares": "within VASP's atomic spheres", "nearest_atoms_of_the_replaced_atom_Å": {"Se": [2.45, 2.45, 2.46, 2.46]}, "by_charge": {"+2": {"no_atom_moved_in_this_functional": true, "nearest_atoms_Å": {"Se": [2.55, 2.55, 2.55, 2.55]}, "guest_off_its_site_Å": 0.11, "largest_move_of_a_host_atom_Å": 0.16, "the_cell's_moment_μB": 0, "highest_filled_orbital": {"eV": -0.21, "percent_on_the_guest": 1}, "lowest_empty_orbital": {"eV": 1.62, "percent_on_the_guest": 76}}, "+1": {"nearest_atoms_Å": {"Se": [2.61, 2.61, 2.62, 2.62]}, "guest_off_its_site_Å": 0.08, "largest_move_of_a_host_atom_Å": 0.2, "the_cell's_moment_μB": 1, "moment_on_the_guest_μB": 0.66, "highest_filled_orbital": {"eV": 1.47, "percent_on_the_guest": 78}, "lowest_empty_orbital": {"eV": 2.01, "percent_on_the_guest": 78}}, "0": {"nearest_atoms_Å": {"Se": [2.62, 2.62, 2.63, 2.64]}, "guest_off_its_site_Å": 0.01, "largest_move_of_a_host_atom_Å": 0.18, "the_cell's_moment_μB": 2, "moment_on_the_guest_μB": 1.16, "highest_filled_orbital": {"eV": 2.11, "percent_on_the_guest": 77}, "lowest_empty_orbital": {"eV": 2.92, "percent_on_the_guest": 3}}}}, "HSE06": {"moments_and_shares": "Hirshfeld's and Voronoi's, in our DFT code", "nearest_atoms_of_the_replaced_atom_Å": {"Se": [2.45, 2.45, 2.46, 2.46]}, "by_charge": {"+2": {"nearest_atoms_Å": {"Se": [2.54, 2.54, 2.54, 2.54]}, "guest_off_its_site_Å": 0.09, "largest_move_of_a_host_atom_Å": 0.14, "the_cell's_moment_μB": 0, "highest_filled_orbital": {"eV": -0.25, "percent_on_the_guest": 1}, "lowest_empty_orbital": {"eV": 2.28, "percent_on_the_guest": 61}}, "+1": {"nearest_atoms_Å": {"Se": [2.59, 2.59, 2.6, 2.6]}, "guest_off_its_site_Å": 0.08, "largest_move_of_a_host_atom_Å": 0.18, "the_cell's_moment_μB": 1, "moment_on_the_guest_μB": 0.76, "highest_filled_orbital": {"eV": 1.38, "percent_on_the_guest": 65}, "lowest_empty_orbital": {"eV": 2.75, "percent_on_the_guest": 62}}, "0": {"no_atom_moved_in_this_functional": true, "nearest_atoms_Å": {"Se": [2.62, 2.62, 2.63, 2.64]}, "guest_off_its_site_Å": 0.01, "largest_move_of_a_host_atom_Å": 0.18, "the_cell's_moment_μB": 2, "moment_on_the_guest_μB": 1.42, "highest_filled_orbital": {"eV": 2.17, "percent_on_the_guest": 65}, "lowest_empty_orbital": {"eV": 3.53, "percent_on_the_guest": 2}}}}, "DD-RSH-CAM": {"moments_and_shares": "Hirshfeld's and Voronoi's, in our DFT code", "nearest_atoms_of_the_replaced_atom_Å": {"Se": [2.45, 2.45, 2.46, 2.46]}, "by_charge": {"+2": {"nearest_atoms_Å": {"Se": [2.53, 2.53, 2.54, 2.54]}, "guest_off_its_site_Å": 0.09, "largest_move_of_a_host_atom_Å": 0.14, "the_cell's_moment_μB": 0, "highest_filled_orbital": {"eV": -0.25, "percent_on_the_guest": 1}, "lowest_empty_orbital": {"eV": 2.78, "percent_on_the_guest": 60}}, "+1": {"nearest_atoms_Å": {"Se": [2.58, 2.58, 2.59, 2.59]}, "guest_off_its_site_Å": 0.08, "largest_move_of_a_host_atom_Å": 0.18, "the_cell's_moment_μB": 1, "moment_on_the_guest_μB": 0.76, "highest_filled_orbital": {"eV": 1.42, "percent_on_the_guest": 65}, "lowest_empty_orbital": {"eV": 3.27, "percent_on_the_guest": 60}}, "0": {"nearest_atoms_Å": {"Se": [2.59, 2.59, 2.6, 2.6]}, "guest_off_its_site_Å": 0.01, "largest_move_of_a_host_atom_Å": 0.15, "the_cell's_moment_μB": 2, "moment_on_the_guest_μB": 1.4, "highest_filled_orbital": {"eV": 2.29, "percent_on_the_guest": 64}, "lowest_empty_orbital": {"eV": 4.18, "percent_on_the_guest": 3}}}}}, "structure": {"host": {"relaxed_in": "r²SCAN", "relaxed_by": "our DFT code", "cell": {"a": 5.667}, "sites": [["Zn", "4a", 0, 0, 0], ["Se", "4c", 0.25, 0.25, 0.25]], "starting_structure": "a measured one from the Crystallography Open Database"}, "defect_in_r²SCAN": {"supercell_vectors_Å": [[-8.5, 0.0, 8.5], [0.0, 8.5, 8.5], [-8.5, 8.5, 0.0]], "the_16_nearest_atoms_from_the_guest_by_charge_Å": {"+2": [["Se", 1.5, -1.39, -1.53], ["Se", -1.44, 1.54, -1.43], ["Se", 1.43, 1.57, 1.42], ["Se", -1.53, -1.39, 1.5], ["Zn", 2.89, -2.79, 0.05], ["Zn", 0.05, -2.8, 2.9], ["Zn", -0.08, -2.79, -2.92], ["Zn", -2.92, -2.79, -0.08], ["Zn", 2.87, 0.06, 2.87], ["Zn", -2.9, 0.05, -2.9], ["Zn", -2.92, 0.19, 2.89], ["Zn", 2.9, 0.19, -2.93], ["Zn", -0.09, 3.01, 2.88], ["Zn", 2.88, 3.01, -0.09], ["Zn", 0.06, 3.0, -2.9], ["Zn", -2.91, 3.0, 0.06]], "+1": [["Se", 1.55, -1.46, -1.51], ["Se", -1.57, -1.45, 1.49], ["Se", 1.5, 1.57, 1.47], ["Se", -1.51, 1.56, -1.47], ["Zn", 0.02, -2.8, 2.87], ["Zn", -0.04, -2.8, -2.89], ["Zn", 2.91, -2.82, 0.04], ["Zn", 2.87, 0.05, 2.87], ["Zn", -2.92, -2.82, -0.05], ["Zn", -2.89, 0.05, -2.88], ["Zn", 2.88, 0.12, -2.89], ["Zn", -2.9, 0.12, 2.88], ["Zn", -0.05, 2.95, 2.87], ["Zn", 2.86, 2.96, -0.05], ["Zn", 0.02, 2.95, -2.88], ["Zn", -2.88, 2.95, 0.04]], "0": [["Se", 1.51, -1.51, -1.51], ["Se", -1.51, -1.51, 1.51], ["Se", 1.52, 1.53, 1.51], ["Se", -1.52, 1.53, -1.52], ["Zn", -2.86, 0.01, 2.85], ["Zn", 2.86, 0.01, -2.86], ["Zn", -2.86, -2.85, -0.01], ["Zn", 2.86, -2.85, 0.0], ["Zn", -0.01, -2.85, -2.86], ["Zn", 0.01, -2.85, 2.86], ["Zn", 2.86, 0.01, 2.86], ["Zn", -2.87, 0.01, -2.87], ["Zn", -0.01, 2.88, 2.86], ["Zn", 2.86, 2.88, -0.01], ["Zn", -2.86, 2.88, 0.01], ["Zn", 0.01, 2.88, -2.86]]}}}, "notes": {"on all the methods": ["Charges from +2 to 0 were calculated, in a supercell of 54 atoms whose images lie 12.0 Å apart. There, at one mean-value k-point, away from Γ, VASP relaxed 23 defect structures with PBEsol, and then, with r²SCAN, the best at each charge that the defect held. A relaxation stops, often at its first step in the second functional, once it is predicted to gain under 4 meV more in the first or 8 meV in the second (16 after its first step), and that gain is counted. One that runs out of steps may have up to 50 meV left. The size correction (after Kumagai and Oba) uses a static permittivity of 9.5. Of the structures in PBEsol, 12 began from random distortions, at charges of +2, +1 and 0. Where PBEsol left other forms near the best there, the lowest few were relaxed in r²SCAN too. That stage found no clearly lower state that is counted.", "Only the nearest neighbours are listed, so longer bonds may be left out.", "Every value leaves out spin–orbit coupling, which in r²SCAN narrows the host's gap by 0.12 eV (7%).", "The host was relaxed with its symmetry kept. On a coarser k-mesh that both codes took, VASP's gap with the supercell's PAW files differs from our DFT code's in HSE06 by −0.020 eV (−0.8%), and in DD-RSH-CAM by −0.033 eV (−1.1%).", "DD-RSH-CAM's share of exact exchange comes from the electronic permittivity in r²SCAN, and wasn't made self-consistent. Fitted to the screening in the random-phase approximation on r²SCAN's bands, its inverse range is 1.23 Å⁻¹.", "The search can still miss a lower structure. In 91 settled defects of a random sample, twelve further random starting structures at each charge that they held lowered the least energy at some Fermi level by over 0.1 eV in 11, in r²SCAN's first supercell. The median of those falls was 0.4 eV (17% of the gap), and the largest 1.9 eV. Counting unstable charges too, 27 of 424 states fell by over 0.1 eV. This record's values include no such further random structures.", "To scale any error here, 0.1 eV is 4.1% of this crystal's gap in HSE06. The tests and other runs of ours that the methods' notes cite mostly used earlier builds of the programs."], "on r²SCAN": ["Aligned by the mean electrostatic potential, HSE06's valence-band top lies 0.34 eV below r²SCAN's, and its conduction-band bottom 0.22 eV above r²SCAN's, whose gap is 1.86 eV with the supercell's settings. Unless it is said below, a deep level stays put while those edges move, so its depth changes by that edge's shift.", "With r²SCAN, VASP also relaxed the states that are stable or nearly so in a larger supercell, of 128 atoms whose images lie 16.0 Å apart, and corrected them likewise. That changed their energies by +0.02 eV at +2, 0.00 eV at +1 and −0.04 eV at 0. The results include those changes, while the structures and the relaxation that follows a capture are the first cell's. Any other charge takes the change of the nearest one that was repeated. Counting from the valence-band top, the first cell alone gave (+2/+1) at 1.37 eV; (+1/0) at 2.20 eV.", "At a charge of +2, it has 4 Se at 2.55 Å, where Zn had 4 Se at 2.45 Å. At a charge of +1, with one unpaired electron and 86% of the atoms' spin on one Zr, it has 4 Se at 2.62 Å, where Zn had 4 Se at 2.45 Å. At a charge of 0, with two unpaired electrons and 84% of the atoms' spin on one Zr, it has 4 Se at 2.63 Å, where Zn had 4 Se at 2.45 Å.", "Of that relaxation, 0.11 eV is the correction for the cell's size, mostly for the ions' polarisation beyond it. The motion and its forces are only those within the cell. By the forces that set off that motion, the phonons' mean energy is 25 meV, and so the Huang–Rhys factor is 13. That makes the band 0.21 eV wide at half its height in the cold, and 0.31 eV at 300 K. The two states' parabolas cross 0.85 eV up, which is the classical barrier to capture without light. Any error in HSE06's gap passes into these energies. Stiff modes rule the phonons' mean energy, so the Huang–Rhys factor is a lower bound. This isn't the light of a transition within Zr's own d or f shells, which wasn't calculated. In our tests of an earlier version of this method in GaN, emission peaks were 0.15 to 0.9 eV too low, or 4 to 26% of its gap.", "Where Zr has a partly filled d or f shell, its levels are less sure, since r²SCAN misplaces such a shell. No run was made at a negative charge, since the search stops where PBEsol shows no level of the defect's own for more electrons, so such a state isn't ruled out.", "With the Fermi level less than 0.50 eV above the valence-band top its energy is below zero, so it would form until it had pushed the Fermi level back.", "HSE06 often makes so wide a gap too narrow, by a few tenths of an eV or, in the widest, by over 2 eV, so levels may lie further from one edge or both than is given, and one just inside the true gap may be missed. The edges' error also passes into the formation energies of charged states, and of those with a shallow or localised carrier.", "The chemical potentials rest on energies at 0 K in r²SCAN, by our DFT code, of the elements, the host and any competing phases, each relaxed within its symmetry and searched for lower magnetic states in small cells. Those phases were picked from lists of known and predicted crystals by earlier calculations and learned potentials' estimates, so one may have been missed. Unmeasured cells that seem to be only the host with a little of the guest weren't counted.", "The potentials depend on a compound of which our lists have no measured structure. If it isn't really so stable, the defect would usually cost less."], "on HSE06": ["Our DFT code then relaxed the perfect cell and three of the defect's structures in HSE06, on the same lattice. The perfect cell's atoms hardly moved. The valence-band top is the perfect cell's highest level, moved by HSE06's step from its k-point to the true top, and the gap of 2.4 eV is HSE06's by our DFT code.", "At each structure's end our DFT code searched for a lower electronic state, with the net spin free. The atoms were held in that search, so it can miss a state that is lower only once they have moved. For the states that count it found none more than 0.03 eV lower.", "With r²SCAN, VASP also relaxed the states that are stable or nearly so in a larger supercell, of 128 atoms whose images lie 16.0 Å apart, and corrected them likewise. That changed their energies by +0.02 eV at +2, 0.00 eV at +1 and −0.04 eV at 0. HSE06 wasn't run in that cell, and its energies at those charges are given the same changes. Any other charge takes the change of the nearest one that was repeated.", "As the Fermi level rises through the gap, the defect's charge goes from +2 to +1, then 0. (+2/+1) lies 1.30 eV above the valence-band top and 1.12 eV below the conduction-band bottom. (+1/0) lies 2.22 eV above the valence-band top and 0.20 eV below the conduction-band bottom. No negative state was found to be stable in the gap.", "At a charge of +2, it has 4 Se at 2.54 Å, where Zn had 4 Se at 2.45 Å. At a charge of +1, with one unpaired electron and 76% of the atoms' spin on one Zr, it has 4 Se at 2.59 Å, where Zn had 4 Se at 2.45 Å. At a charge of 0, with two unpaired electrons and 71% of the atoms' spin on one Zr, it has 4 Se at 2.63 Å, where Zn had 4 Se at 2.45 Å.", "The defect's own relaxation in HSE06 gained 0.01 eV at +2, 0.01 eV at +1 and 0.00 eV at 0.", "At a charge of +1 the defect can capture a hole from the valence-band top, which frees 1.30 eV. The atoms then move, by 1.9 amu^½ Å in mass-weighted distance, and give 0.34 eV to phonons, so the emission peaks at 0.97 eV. Of that relaxation, 0.13 eV is the correction for the cell's size, mostly for the ions' polarisation beyond it. The motion and its forces are only those within the cell. By the forces that set off that motion, the phonons' mean energy is 25 meV, and so the Huang–Rhys factor is 13. That makes the band 0.22 eV wide at half its height in the cold, and 0.32 eV at 300 K. The two states' parabolas cross 0.70 eV up, which is the classical barrier to capture without light. Any error in HSE06's gap passes into these energies. Stiff modes rule the phonons' mean energy, so the Huang–Rhys factor is a lower bound. This isn't the light of a transition within Zr's own d or f shells, which wasn't calculated. This hybrid's light, as it's calculated here, wasn't checked against measurement.", "Where Zr has a partly filled d or f shell, its levels are less sure, since its starting structures and spins come from semilocal functionals, and a hybrid too can misplace such a shell. No run was made at a negative charge, since the search stops where PBEsol shows no level of the defect's own for more electrons, so such a state isn't ruled out.", "HSE06 often makes so wide a gap too narrow, by a few tenths of an eV or, in the widest, by over 2 eV, so levels may lie further from one edge or both than is given, and one just inside the true gap may be missed."], "on DD-RSH-CAM": ["Our DFT code then relaxed the perfect cell and three of the defect's structures in DD-RSH-CAM, on the same lattice. The perfect cell's atoms hardly moved. The valence-band top is the perfect cell's highest level, moved by DD-RSH-CAM's step from its k-point to the true top, and the gap of 3.1 eV is DD-RSH-CAM's by our DFT code. DD-RSH-CAM's share of exact exchange falls from 100% at short range to 16% at long range, which is the inverse of the crystal's electronic permittivity, and is half way between at 0.4 Å.", "At each structure's end our DFT code searched for a lower electronic state, with the net spin free. The atoms were held in that search, so it can miss a state that is lower only once they have moved. For the states that count it found none more than 0.03 eV lower.", "With r²SCAN, VASP also relaxed the states that are stable or nearly so in a larger supercell, of 128 atoms whose images lie 16.0 Å apart, and corrected them likewise. That changed their energies by +0.02 eV at +2, 0.00 eV at +1 and −0.04 eV at 0. DD-RSH-CAM wasn't run in that cell, and its energies at those charges are given the same changes. Any other charge takes the change of the nearest one that was repeated.", "As the Fermi level rises through the gap, the defect's charge goes from +2 to +1, then 0. (+2/+1) lies 1.59 eV above the valence-band top and 1.49 eV below the conduction-band bottom. (+1/0) lies 2.54 eV above the valence-band top and 0.54 eV below the conduction-band bottom. No negative state was found to be stable in the gap.", "That puts (+2/+1) 1.07 eV and (+1/0) 0.26 eV below HSE06's conduction-band bottom.", "At a charge of +2, it has 4 Se at 2.54 Å, where Zn had 4 Se at 2.45 Å. At a charge of +1, with one unpaired electron and 76% of the atoms' spin on one Zr, it has 4 Se at 2.59 Å, where Zn had 4 Se at 2.45 Å. At a charge of 0, with two unpaired electrons and 70% of the atoms' spin on one Zr, it has 4 Se at 2.60 Å, where Zn had 4 Se at 2.45 Å.", "The defect's own relaxation in DD-RSH-CAM gained 0.02 eV at +2, 0.03 eV at +1 and 0.00 eV at 0.", "At a charge of +1 the defect can capture a hole from the valence-band top, which frees 1.59 eV. The atoms then move, by 1.9 amu^½ Å in mass-weighted distance, and give 0.35 eV to phonons, so the emission peaks at 1.25 eV. Of that relaxation, 0.13 eV is the correction for the cell's size, mostly for the ions' polarisation beyond it. The motion and its forces are only those within the cell. By the forces that set off that motion, the phonons' mean energy is 26 meV, and so the Huang–Rhys factor is 13. That makes the band 0.22 eV wide at half its height in the cold, and 0.33 eV at 300 K. The two states' parabolas cross 1.1 eV up, which is the classical barrier to capture without light. Any error in DD-RSH-CAM's gap passes into these energies. Stiff modes rule the phonons' mean energy, so the Huang–Rhys factor is a lower bound. This isn't the light of a transition within Zr's own d or f shells, which wasn't calculated. This hybrid's light, as it's calculated here, wasn't checked against measurement.", "Where Zr has a partly filled d or f shell, its levels are less sure, since its starting structures and spins come from semilocal functionals, and a hybrid too can misplace such a shell. No run was made at a negative charge, since the search stops where PBEsol shows no level of the defect's own for more electrons, so such a state isn't ruled out."]}, "run_times": ["HSE06 single point, with a search for lower states, in our DFT code, 2 runs (54 atoms): 71 to 165 s each on 8 vCPUs (AMD EPYC).", "HSE06 relaxation, with a search for lower states, in our DFT code, 4 runs (54 atoms): 67 to 817 s each on 8 vCPUs (AMD EPYC).", "HSE06 band edges of the host in our DFT code (2 atoms): 4 s on 16 vCPUs (AMD EPYC).", "DD-RSH-CAM single point, with a search for lower states, in our DFT code, 2 runs (54 atoms): 88 to 207 s each on 8 vCPUs (AMD EPYC).", "DD-RSH-CAM relaxation, with a search for lower states, in our DFT code, 4 runs (54 atoms): 143 to 895 s each on 8 vCPUs (AMD EPYC).", "DD-RSH-CAM band edges of the host in our DFT code (2 atoms): 8 s on 16 vCPUs (AMD EPYC).", "HSE06 single point of a reference in our DFT code, 2 runs (2 atoms): 15 to 18 s each on 8 vCPUs (AMD EPYC).", "r²SCAN single point, with a search for lower states, in our DFT code, 4 runs (54 atoms): 35 to 138 s each on 8 vCPUs (AMD EPYC).", "r²SCAN single point of a reference in our DFT code, 2 runs (2 atoms): 4 to 6 s each on 8 vCPUs (AMD EPYC).", "G₀W₀ of the host in our DFT code (2 atoms): 6 s on 16 vCPUs (AMD EPYC).", "G₀W₀ of a doped supercell in our DFT code (54 atoms): 63 s on 16 vCPUs (AMD EPYC)."]}